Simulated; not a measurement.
{"formula": "TiNi12Sn3", "space_group": "P4/mmm", "property": "Mössbauer parameters", "of": {"nucleus": "119Sn"}, "method": {"name": "r²SCAN", "program": "dft", "known_error": "In our tests its isomer shifts missed 27 measured ones by 0.12 mm/s on average, and its splittings were typically a quarter off, and too large for tin(II)."}, "notes": ["The parameters are for atoms at rest. Velocities are for the γ ray of 23.87 keV. The splitting has the sign of eQVzz, for the excited level's tabulated quadrupole moment Q of −132 mb (Stone, IAEA, INDC(NDS)-0833, 2021). A site's number counts its element's sites in the structure's order.", "The isomer shift is against CaSnO₃ or SnO₂, from the density at the nucleus by a straight line that is fitted to the measured shifts of 27 sites. How well it ranks similar crystals hasn't been tested.", "Spin–orbit coupling is left out, which can move the gradients at and beside Sn. In our tests it moved some heavy elements' by next to nothing, and Bi's in Bi₂Se₃ by over half."], "structure": {"cell": {"a": 3.667, "c": 14.571}, "sites": [["Ti", "1a", 0, 0, 0], ["Ni", "1c", 0.5, 0.5, 0], ["Ni", "1d", 0.5, 0.5, 0.5], ["Ni", "2h", 0.5, 0.5, 0.2463], ["Ni", "4i", 0, 0.5, 0.1175], ["Ni", "4i", 0, 0.5, 0.3726], ["Sn", "1b", 0, 0, 0.5], ["Sn", "2g", 0, 0, 0.2455]], "relaxed_in": "r²SCAN", "starting_structure": "a calculated one from the Alexandria database"}, "values": {"sites": {"Sn1": {"isomer_shift_mm_per_s": 1.4, "quadrupole_splitting_mm_per_s": -0.03, "Vzz_1e21_V_per_m2": 0.3, "asymmetry": 0, "Vzz_axis": "along c"}, "Sn2": {"isomer_shift_mm_per_s": 1.39, "quadrupole_splitting_mm_per_s": -0.07, "Vzz_1e21_V_per_m2": 0.86, "asymmetry": 0, "Vzz_axis": "along c"}}, "mean_isomer_shift_mm_per_s": 1.4}, "ground_state": {"method": "r²SCAN", "program": "dft", "energy_above_hull_meV_per_atom": 4, "magnetic_order": "none"}, "notes_on_the_results": {"notes": ["By Löwdin's projections, Sn1's valence shell holds 1.47 s and 3.03 p electrons, of which the p orbital along the axis of Vzz holds 1.01 electrons, and the two across it 1.01 each on average; Sn2's valence shell holds 1.47 s and 3.06 p electrons, of which the p orbital along the axis of Vzz holds 1.03 electrons, and the two across it 1.02 each on average. These counts move charge from anions to cations, so they compare only between sites with like neighbours, and to about 0.03 electron. In our tests an imbalance of under 0.2 electron followed the gradient poorly. In a few test crystals an s electron was worth about +3.6 mm/s of shift, and a p electron −0.4."]}, "run_times": {"this_property": ["r²SCAN single point with electric field gradients (16 atoms, 864 k-points): 17 s on 16 vCPUs (AMD EPYC).", "r²SCAN single point with electric field gradients (16 atoms, 484 k-points): 68 s on 4 vCPUs (Intel Xeon).", "r²SCAN single point (16 atoms, 1,176 k-points): 33 s on 16 vCPUs (AMD EPYC).", "Together these used 18 vCPU-minutes."]}}